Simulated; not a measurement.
{"formula": "Mg2Ag4Sn", "space_group": "Immm", "property": "plasma frequency and Fermi velocity", "method": {"name": "r²SCAN", "program": "The DFT code and BoltzTraP2 26.3.1", "known_error": "In our tests on 28 metals, its plasma frequencies missed the measured ones by 13% in the median and were mostly too high, most of all in the magnets Fe and FeSn, at 1.7 and 2.6 times the measured."}, "notes": ["BoltzTraP2 interpolated the bands from 1728 irreducible k-points. The sums over the Fermi surface are at 300 K, without spin–orbit coupling. The plasma frequency is Drude's, unscreened. All electrons are taken to have one mean free path λ, which isn't calculated. Correlations that make electrons heavier are left out."], "values": {"plasma_frequency_eV": 6.29, "rms_fermi_velocity_1e5_m_per_s": 9.8, "resistivity_times_mean_free_path_1e-16_ohm_m2": 12.9, "lowest_plasma_frequency_eV": 5.78, "highest_plasma_frequency_eV": 6.54, "resistivity_times_mean_free_path_along_best_axis_1e-16_ohm_m2": 11.8, "resistivity_times_mean_free_path_along_worst_axis_1e-16_ohm_m2": 15.4}, "structure": {"cell": {"a": 3.341, "b": 4.613, "c": 17.957}, "sites": [["Mg", "4i", 0, 0, 0.392], ["Ag", "4i", 0, 0, 0.1346], ["Ag", "4j", 0.5, 0, 0.2645], ["Sn", "2b", 0, 0.5, 0.5]], "relaxed_in": "r²SCAN", "starting_structure": "a calculated one from the Alexandria database"}, "ground_state": {"method": "r²SCAN", "program": "dft", "energy_above_hull_meV_per_atom": 73, "magnetic_order": "none"}, "notes_on_the_results": {"notes": ["The plasma frequency is 6.54 eV along a, 6.52 along b and 5.78 along c, with a root mean square of 6.29. On their own k-mesh, these sums have 0.31 states per eV and atom at the Fermi level.", "The resistivity times λ is 11.8 × 10⁻¹⁶ Ω m² along b, 12.1 along a and 15.4 along c, with a harmonic mean of 12.9."]}, "run_times": {"this_property": ["r²SCAN single point with band energies (7 atoms, 336 k-points, bands at 103 k-points): 19 s on 4 vCPUs (Intel Xeon).", "r²SCAN single point with band energies, 7 runs (7 atoms, 336 k-points): from 9 s (bands at 268 k-points) to 17 s (bands at 864 k-points) on 16 vCPUs, summing to 81 s.", "BoltzTraP2, band interpolation and Boltzmann transport, 4 runs (7 atoms, 5 bands): from 10 s (103 irreducible k-points) to 24 s (1,728 irreducible k-points) on 4 vCPUs (Intel Xeon), summing to 58 s.", "Together these used 27 vCPU-minutes."]}}